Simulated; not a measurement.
{"formula": "La6Mg23", "space_group": "Fm-3m", "property": "electric field gradients and quadrupole couplings", "method": {"name": "r²SCAN", "program": "dft", "known_error": "In our tests on 74 crystals, 83 quadrupole couplings of various elements lay typically 10% from the measured ones, and within 25% four times in five, though small ones can be far off."}, "notes": ["The gradients are for atoms at rest. Vzz is the tensor's principal value of largest size. A coupling is the size of eQVzz/h, for the isotope's tabulated quadrupole moment Q (Stone, IAEA, INDC(NDS)-0833, 2021). A site's number counts its element's sites in the structure's order."], "caution": "Some of these results are doubtful; see the notes after them.", "values": {"sites": {"La": {"Vzz_1e21_V_per_m2": 10.1, "asymmetry": 0.0, "Vzz_axis": "along ⟨100⟩", "isotope": "139La", "quadrupole_coupling_size_MHz": 50.1, "highest_NQR_line_MHz": 10.7}, "Mg1": {"Vzz_1e21_V_per_m2": 0.0}, "Mg2": {"Vzz_1e21_V_per_m2": -0.4, "asymmetry": 0.33, "isotope": "25Mg", "quadrupole_coupling_size_MHz": 1.9, "highest_NQR_line_MHz": 0.559}, "Mg3": {"Vzz_1e21_V_per_m2": -0.31, "asymmetry": 0.0, "isotope": "25Mg", "quadrupole_coupling_size_MHz": 1.48, "highest_NQR_line_MHz": 0.443}, "Mg4": {"Vzz_1e21_V_per_m2": -0.26, "asymmetry": 0.0, "isotope": "25Mg", "quadrupole_coupling_size_MHz": 1.27, "highest_NQR_line_MHz": 0.38}}}, "structure": {"cell": {"a": 14.581}, "sites": [["La", "24e", 0.296, 0, 0], ["Mg", "4a", 0, 0, 0], ["Mg", "24d", 0, 0.25, 0.25], ["Mg", "32f", 0.1217, 0.1217, 0.1217], ["Mg", "32f", 0.3273, 0.3273, 0.3273]], "relaxed_in": "r²SCAN", "starting_structure": "a calculated one from the Alexandria database"}, "ground_state": {"method": "r²SCAN", "program": "dft", "energy_above_hull_meV_per_atom": 22, "magnetic_order": "none"}, "notes_on_the_results": {"notes": ["Among the atoms of La, Vzz lies along 3 different directions.", "At Mg2, Mg3 and Mg4, a coarser mesh of k-points may change the gradient by up to a quarter, or by 0.04 × 10²¹ V/m² where it is small."]}, "run_times": {"this_property": ["r²SCAN single point with electric field gradients (29 atoms, 5×5×5 k-mesh): 14 s on 16 vCPUs (Intel Xeon).", "r²SCAN single point with electric field gradients (29 atoms, 4×4×4 k-mesh): 28 s on 4 vCPUs (Intel Xeon).", "Together these used 5.6 vCPU-minutes."]}}